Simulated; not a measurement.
{"formula": "EuAg2Al3", "space_group": "P6/mmm", "property": "plasma frequency and Fermi velocity", "method": {"name": "r²SCAN", "program": "The DFT code and BoltzTraP2 26.3.1", "known_error": "In our tests on 28 metals, its plasma frequencies missed the measured ones by 13% in the median and were mostly too high, most of all in the magnets Fe and FeSn, at 1.7 and 2.6 times the measured."}, "notes": ["BoltzTraP2 interpolated the bands from 1188 irreducible k-points. The sums over the Fermi surface are at 300 K, without spin–orbit coupling. The plasma frequency is Drude's, unscreened. All electrons are taken to have one mean free path λ, which isn't calculated. Correlations that make electrons heavier are left out.", "These are the figures of the magnetic order that is given, and can change much with that order.", "The remaining notes are on the crystal's structure and ground state.", "r²SCAN puts Eu's filled 4f levels too high, which narrows the gap of a compound of divalent Eu or closes it, and its volume can be 5% too small.", "r²SCAN can choose the wrong magnetic order in a metal."], "values": {"plasma_frequency_eV": 3.98, "rms_fermi_velocity_1e5_m_per_s": 5.61, "resistivity_times_mean_free_path_1e-16_ohm_m2": 18.4, "lowest_plasma_frequency_eV": 3.97, "highest_plasma_frequency_eV": 3.98, "resistivity_times_mean_free_path_along_best_axis_1e-16_ohm_m2": 17.9, "resistivity_times_mean_free_path_along_worst_axis_1e-16_ohm_m2": 19.5}, "structure": {"cell": {"a": 5.565, "c": 4.38}, "sites": [["Eu", "1a", 0, 0, 0], ["Ag", "2c", "1/3", "2/3", 0], ["Al", "3g", 0.5, 0, 0.5]], "relaxed_in": "r²SCAN", "starting_structure": "a calculated one from the Materials Project"}, "ground_state": {"method": "r²SCAN", "program": "dft", "energy_above_hull_meV_per_atom": 0, "magnetic_order": "antiferromagnetic"}, "notes_on_the_results": {"notes": ["The plasma frequency is 3.98 eV in the ab plane and 3.97 along c, with a root mean square of 3.98. On their own k-mesh, these sums have 0.38 states per eV and atom at the Fermi level.", "The resistivity times λ is 17.9 × 10⁻¹⁶ Ω m² in the ab plane and 19.5 along c, with a harmonic mean of 18.4."]}, "run_times": {"this_property": ["r²SCAN single point with band energies, 10 runs (12 atoms, 486 k-points, spin-polarised): from 12 s (bands at 198 k-points) to 73 s (bands at 594 k-points) on 16 vCPUs, summing to 5.3 min.", "BoltzTraP2, band interpolation and Boltzmann transport, 5 runs (12 atoms): from 22 s (28 bands, 48 irreducible k-points) to 53 s (28 bands, 1,188 irreducible k-points) on 4 vCPUs (AMD EPYC), summing to 2.6 min.", "Together these used 95 vCPU-minutes."]}}